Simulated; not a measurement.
{"formula": "BaSrMgSbP", "space_group": "Cmc2_1", "property": "lattice thermal conductivity", "of": {"temperature_K": 600}, "method": {"name": "the phonons' Boltzmann equation with three-phonon, four-phonon and isotope scattering, and wave-like tunnelling between branches, on forces from r²SCAN+rVV10", "program": "The DFT code, phono3py 4.13 and FourPhonon 1.3, with our own scripts for the force constants", "known_error": "In our test of r²SCAN near 300 K on 44 crystals that are bonded in three dimensions, it lay typically 13% above single crystals' measured values and 50% above polycrystals', and one in ten was off by a factor of 2."}, "notes": ["The crystal is taken as perfectly ordered, and any mixing of its elements on one kind of site, as in a solid solution, would usually lower the conductivity, and greatly if their masses differ widely.", "The conductivity is a mean over directions, for the perfect lattice as it is at 0 K, whether or not that survives to this temperature.", "The force constants were fitted to the forces in 142 randomly displaced supercells, with Born charges found by perturbation theory with r²SCAN.", "The strongest bonds set the cubic forces' share, which says little of a loosely held atom.", "The carriers' medians are weighted by the heat that each mode carries, and that of the free path needn't be the product of the other two. These medians follow whichever modes still carry the heat, so more scattering can raise them.", "The carriers' speed along a direction is only its part that way, and the figures that name no direction are of the mean.", "Branches are counted from the lowest at each wavevector.", "The phonons' mesh has 810 wavevectors, and a listed mode's share of the heat is that of all its equivalent wavevectors together. The modes nearest Γ also stand for the longer waves that the mesh misses, so their shares, and those of the lowest frequencies, depend on the mesh.", "Tunnelling between branches is in the conductivity, and is left out of the shares of the heat and of the medians.", "Wavevectors q are in the reciprocal axes of the conventional cell.", "The values leave out spin–orbit coupling.", "The remaining notes are on the crystal's structure and ground state.", "Without spin–orbit coupling, a narrow gap in r²SCAN+rVV10 of a compound of Sb, Te, Hg or Tl can be too wide as well as too narrow."], "caution": "Some of these results are doubtful; see the notes after them.", "structure": {"cell": {"a": 4.579, "b": 17.342, "c": 8.055}, "sites": [["Ba", "4a", 0, 0.2185, 0], ["Sr", "4a", 0, 0.0365, 0.3668], ["Mg", "4a", 0, 0.4062, 0.2059], ["Sb", "4a", 0, 0.4329, 0.572], ["P", "4a", 0, 0.1592, 0.6277]], "relaxed_in": "r²SCAN+rVV10", "starting_structure": "a calculated one from the Open Quantum Materials Database"}, "values": {"conductivity_W_per_m_K": 1.4, "conductivity_by_axis_W_per_m_K": {"a": 2.1, "b": 0.94, "c": 1.2}, "isotopically_pure_conductivity_W_per_m_K": 1.4, "conductivity_in_100_nm_grains_W_per_m_K": 1.1, "conductivity_by_axis_within_one_100_nm_grain_W_per_m_K": {"a": 1.7, "b": 0.69, "c": 0.92}, "frequency_below_which_heat_is_carried_in_100_nm_grains_cm-1": {"50%": 49, "90%": 160}, "percent_of_heat_by_the_lowest_three_branches_in_100_nm_grains": 61, "lattice_thermal_diffusivity_mm2_per_s": 1.1, "isochoric_heat_capacity_MJ_per_m3_K": 1.28, "heat_carriers": {"median_free_path_nm": 15, "median_speed_km_per_s": 2.0, "median_lifetime_ps": 7.9, "percent_of_heat_capacity_that_carries_half_the_heat": 1.4}, "heat_carriers_along_the_best_direction": {"median_speed_km_per_s": 1.7, "median_lifetime_ps": 6.1, "percent_of_heat_capacity_that_carries_half_the_heat": 1.5}, "heat_carriers_along_the_worst_direction": {"median_speed_km_per_s": 1.5, "median_lifetime_ps": 11, "percent_of_heat_capacity_that_carries_half_the_heat": 0.27}, "frequency_below_which_heat_is_carried_cm-1": {"50%": 40, "90%": 127}, "percent_of_heat_by_frequency_cm-1": {"0 to 20": 16, "20 to 40": 34, "40 to 60": 21, "60 to 80": 11, "80 to 100": 6, "100 to 120": 2, "120 to 140": 2, "140 to 160": 1, "160 to 180": 2, "180 to 200": 2, "over 200": 4}, "percent_of_heat_by_branch": {"1": 24, "2": 20, "3": 25, "4": 7, "5": 3, "6": 2, "7 to 30": 19}, "modes_that_carry_the_most_heat": [{"branch": 3, "at": "q = (0, 0, 1/9)", "equivalent_wavevectors": 2, "frequency_cm-1": 18, "speed_km_per_s": 3.7, "lifetime_ps": 67, "percent_of_heat": 3.4}, {"branch": 3, "at": "q = (1/15, 0, 0)", "equivalent_wavevectors": 2, "frequency_cm-1": 21, "speed_km_per_s": 4.3, "lifetime_ps": 42, "percent_of_heat": 3.1}, {"branch": 1, "at": "q = (1/15, 0, 1/9)", "equivalent_wavevectors": 4, "frequency_cm-1": 15, "speed_km_per_s": 2.1, "lifetime_ps": 78, "percent_of_heat": 2.5}, {"branch": 3, "at": "q = (1/15, 0, 1/9)", "equivalent_wavevectors": 4, "frequency_cm-1": 29, "speed_km_per_s": 4.2, "lifetime_ps": 17, "percent_of_heat": 2.1}, {"branch": 3, "at": "q = (0, 1/3, 1/9)", "equivalent_wavevectors": 4, "frequency_cm-1": 29, "speed_km_per_s": 3.3, "lifetime_ps": 22, "percent_of_heat": 2.1}, {"branch": 3, "at": "q = (0, 1/3, 0)", "equivalent_wavevectors": 2, "frequency_cm-1": 24, "speed_km_per_s": 3.5, "lifetime_ps": 26, "percent_of_heat": 1.9}, {"branch": 3, "at": "q = (1/15, 1/3, 1/9)", "equivalent_wavevectors": 8, "frequency_cm-1": 38, "speed_km_per_s": 3.8, "lifetime_ps": 8.2, "percent_of_heat": 1.7}, {"branch": 2, "at": "q = (1/15, 1/3, 1/9)", "equivalent_wavevectors": 8, "frequency_cm-1": 21, "speed_km_per_s": 2.2, "lifetime_ps": 23, "percent_of_heat": 1.6}], "heat_capacity_weighted_anharmonic_linewidth_percent_of_frequency": 3.0, "cubic_forces_at_classical_thermal_displacements_percent_of_harmonic": 26, "four_phonon_percent_of_heat_carrying_phonons_scattering": 9, "tunnelling_percent_of_conductivity": 8}, "ground_state": {"method": "r²SCAN+rVV10", "program": "dft", "energy_above_hull_meV_per_atom": 19, "magnetic_order": "none"}, "notes_on_the_results": {"notes": ["The conductivity would be 11% higher without four-phonon scattering, and 1% lower in the relaxation-time approximation.", "Our own correction for the longest sound waves, which phono3py's mesh samples poorly, gives 10% of the conductivity.", "The grains' walls are taken to scatter every phonon. The conductivity in grains includes 0.12 W/(m K) of tunnelling, which was calculated again with the walls' scattering added to the modes' widths. The values by axis within one grain include tunnelling.", "Tunnelling isn't calculated again for the mean values without four-phonon scattering and with one isotope of each element, but is held at 0.12 W/(m K).", "By the fitted force constants, the lowest optical mode at Γ is 46 cm⁻¹, with 49% of its kinetic energy on Ba, 36% on Sb and 10% on Sr; and the lowest mode of the waves that double the cell, at q = (0, 0, 1/2), is 32 cm⁻¹, with 45% of its kinetic energy on Ba, 29% on Sb and 19% on Sr. Under 40 cm⁻¹ the fit can be off by tens of cm⁻¹, and can hide a weak instability. A mode can be low because its atoms are heavy, so these shares needn't show which atom is held most loosely.", "A separate calculation of its harmonic spectrum, by frozen waves, found no imaginary mode at its own wavevectors."]}, "run_times": {"this_property": ["Drawing of randomly displaced supercells: 2 s on 4 vCPUs (AMD EPYC).", "r²SCAN+rVV10 single point, 146 runs: from 6 s (50 atoms, 4 k-points) to 22 s (50 atoms, 9 k-points) on 16 vCPUs (AMD EPYC), summing to 28 min.", "r²SCAN DFPT permittivity and Born charges with their ground state (10 atoms, 80 k-points, 640-point k-mesh for the density and further k-points of its own for the field's response): 97 s on 16 vCPUs (AMD EPYC).", "phono3py and FourPhonon, phonon Boltzmann transport with three-phonon scattering and randomly sampled four-phonon processes, after a fit of force constants to given forces (10 atoms, 810 three-phonon q-points): 3.5 min on 16 vCPUs (Intel Xeon).", "Together these used 8.9 vCPU-hours."]}}